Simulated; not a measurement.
{"formula": "Pb3Bi2Po2S4", "space_group": "R-3m", "property": "spin–orbit splittings at the band edges", "method": {"name": "r²SCAN with spin–orbit coupling", "program": "dft", "known_error": "In our tests on 11 semiconductors with no atom heavier than tellurium, r²SCAN's split-off energies were typically 5% under the measured ones (in Carrier and Wei, arXiv:cond-mat/0403409), while its gaps are usually too narrow, and its spin splittings have had only one test against measurement (Sakano et al., arXiv:1205.3005)."}, "notes": ["The bands, and so the gap, were made self-consistent with spin–orbit coupling, with no atom moved.", "The remaining notes are on the crystal's structure and ground state.", "Nearly all the compounds of Po from which the hull is built are copies of like elements' compounds, so a missing competing phase is likelier than usual.", "Without spin–orbit coupling, the gap in r²SCAN+rVV10 of a compound of Pb, Bi or Po can be far wider than the real one, as it is in PbTe and Bi₂Te₃.", "With spin–orbit coupling a gap in r²SCAN+rVV10 is usually too narrow, so it needn't be nearer the real one than the gap without."], "values": {"r²SCAN_gap_without_the_coupling_eV": 0.52, "r²SCAN_gap_with_the_coupling_eV": 0.0}, "structure": {"cell": {"a": 4.261, "c": 61.396}, "sites": [["Pb", "3a", 0, 0, 0], ["Pb", "6c", 0, 0, 0.2783], ["Bi", "6c", 0, 0, 0.4438], ["Po", "6c", 0, 0, 0.1922], ["S", "6c", 0, 0, 0.0823], ["S", "6c", 0, 0, 0.3608]], "relaxed_in": "r²SCAN+rVV10", "starting_structure": "a calculated one, made by putting other elements into a structure from the Materials Project or the Crystallography Open Database, with its cell estimated from like compounds, by learned potentials and a fit to DFT's volumes"}, "ground_state": {"method": "r²SCAN+rVV10", "program": "dft", "energy_above_hull_meV_per_atom": 2, "magnetic_order": "none"}, "notes_on_the_results": {"notes": ["With the coupling any gap is under 0.05 eV in this functional, so there are no band edges to tell of."]}, "run_times": {"this_property": ["r²SCAN single point, 2 runs (11 atoms): 8 s (49 k-points) and 10 s (169 k-points) on 4 vCPUs (AMD EPYC).", "r²SCAN single point with band energies, 3 runs (11 atoms, 49 k-points): from 7 s (bands at 11 k-points) to 34 s (bands at 37 k-points) on 4 vCPUs, summing to 51 s.", "r²SCAN+SOC single point with band energies (11 atoms, 49 k-points, with a search for the band edges over many further k-points): 4.3 min on 16 vCPUs (AMD EPYC).", "Together these used 73 vCPU-minutes."]}}